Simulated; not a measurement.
{"formula": "Mn17S18", "space_group": "R-3m", "property": "magnetic moments under pressure", "method": {"name": "r²SCAN, from cells of slightly less and more volume with the shape and atoms relaxed, at 0 K", "program": "dft", "known_error": "In our tests of r²SCAN on three strongly magnetic metals, the net moment's fall with pressure was within 12% of the measured one in two of them, but three times too small in YFe₂, and in 29 crystals whose d ln m/d ln V was 1 or more, another meta-GGA found no magnetic order in half, and typically differed by a factor of two in the rest."}, "notes": ["r²SCAN can give V, Cr or Mn moments that are too large, or that the real metal lacks, and may then make it far too soft. In one test, on ten metals in which a third or more of the atoms were of those elements and had at least 1 μB, three bulk moduli were 24 to 43% below the measured ones, and the rest within 18%.", "The remaining notes are on the crystal's structure and ground state.", "Without a U, r²SCAN can turn an insulating sulfide or selenide with moments into a metal, as r²SCAN did GaV₄S₈ in our tests, though most such metals had no gap in HSE06 either.", "r²SCAN can give a metal moments that are too large, or that the real one lacks, and can choose the wrong order.", "r²SCAN's large moments on Mn made several metals' volumes over 5% too large in our tests."], "structure": {"cell": {"a": 10.772, "c": 17.942}, "sites": [["Mn", "3a", 0, 0, 0], ["Mn", "6c", 0, 0, 0.1708], ["Mn", "6c", 0, 0, 0.3441], ["Mn", "18f", 0.3283, 0, 0], ["Mn", "18g", 0.3269, 0, 0.5], ["S", "18h", 0.1115, 0.8885, 0.252], ["S", "18h", 0.1142, 0.8858, 0.5863], ["S", "18h", 0.1101, 0.8899, 0.9148]], "relaxed_in": "r²SCAN", "starting_structure": "a guess, made by putting other elements into another crystal's structure, and relaxing or resizing it with learned potentials"}, "values": {"log_moment_slope_with_log_volume": 0.31, "hydrostatic_bulk_modulus_GPa": 72.7}, "ground_state": {"method": "r²SCAN", "program": "dft", "energy_above_hull_meV_per_atom": 41, "magnetic_order": "ferrimagnetic"}, "notes_on_the_results": {"notes": ["With 2% less and more volume (steps of 0.02 in ln V), and the shape and atoms relaxed, in the same magnetic order, the pressure changes by +1.50 and −1.41 GPa, which is a bulk modulus of 72.7 GPa. Each 1% of volume changes a by 0.34% and c by 0.31%.", "The integral of the spin density's size, which is 2.17 μB per atom, changes by −0.64% when squeezed and by +0.61% when stretched, so d ln m/d ln V is 0.31. The net moment changes by +0.069 and −0.056 μB per formula unit.", "The remaining notes are on the crystal's structure and ground state.", "The ground state's Fermi level lies about 0.4 eV below a gap of about 0.9 eV, with 2 holes between them for every 35 atoms."]}, "run_times": {"this_property": ["r²SCAN relaxation in a fixed cell, 5 runs (35 atoms, 175 k-points, spin-polarised): from 50 s (1 step) to 2.5 min (4 steps) on 16 vCPUs (Intel Xeon), summing to 8.9 min."]}}